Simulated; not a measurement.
{"formula": "La7Pd3", "space_group": "P6_3mc", "property": "phonon-limited electrical resistivity", "method": {"name": "Harmonic phonons and their coupling to the electrons by linear response in r²SCAN, without spin–orbit coupling, and then the Boltzmann equation, whose result our own script scales to the converged plasma energy", "program": "dft", "known_error": "In our tests it gave 0.35 to 1.6 times the measured resistivities of 37 compounds, and typically 0.85 times."}, "notes": ["The mesh of phonons stands for a supercell 13 Å wide. The electrons' smearing of 0.4 eV, with which the phonons were calculated, can hide a weak charge-density wave. For the sums over the Fermi surface, the phonons and their coupling were interpolated onto a much denser mesh.", "The resistivity that is given without an axis is the inverse of the conductivity's mean over directions, the mean free path is a mean too, and the plasma energy a root mean square.", "The mean free path isn't scaled to the converged plasma energy, and its convergence with the mesh for the Fermi surface wasn't checked. With an eighth of the points on the mesh for the Fermi surface, the resistivity comes out within 1%, and the wire's differs by under 1%. The full mesh's density of states is within 3% of the converged one. The phonons' own mesh wasn't refined.", "In our tests on 20 superconductors, λ in r²SCAN was typically 1.5 times the value inferred from experiment."], "caution": "Some of these results are doubtful; see the notes after them.", "values": {"resistivity_300K_microohm_cm": 310, "resistivity_by_axis_300K_microohm_cm": {"a": 390, "c": 220}, "resistivity_rise_300K_percent_per_K": 0.34, "resistivity_77K_microohm_cm": 71, "resistivity_of_8nm_wire_along_best_of_three_axes_300K_microohm_cm": 240, "current_weighted_mean_free_path_300K_nm": 1.1, "drude_lifetime_300K_fs": 4.6, "electronic_thermal_conductivity_by_wiedemann_franz_300K_W_per_m_K": 2.4, "plasma_energy_eV": 1.9, "plasma_energy_by_axis_eV": {"a": 1.6, "c": 2.2}, "root_mean_square_fermi_speed_1e6_m_per_s": 0.21, "states_of_both_spins_at_fermi_level_per_eV_per_atom": 0.93, "electron_phonon_coupling_lambda": 0.82, "transport_electron_phonon_coupling": 0.81, "phonon_energy_below_which_half_of_the_transport_coupling_lies_meV": 7.0, "phonon_energy_below_which_half_of_the_resistivity_at_77K_lies_meV": 6.9}, "measured": ["The measured resistivity is 201.1 μΩ cm, of which 48.4 μΩ cm is residual, at 300 K, by electrical transport, on a polycrystal (Mayoh et al., arXiv:2012.09682, 2020).", "A measured resistivity includes scattering by defects, and in a magnet by spins.", "Measured: resistivity 201.1 μΩ cm (hexagonal Th7Fe3-type, 300 K, electrical transport)."], "structure": {"cell": {"a": 10.355, "c": 6.633}, "sites": [["La", "2b", "1/3", "2/3", 0], ["La", "6c", 0.1253, 0.8747, 0.215], ["La", "6c", 0.4634, 0.5366, 0.5159], ["Pd", "6c", 0.1883, 0.8117, 0.7599]], "relaxed_in": "r²SCAN", "starting_structure": "a calculated one from the Materials Project"}, "ground_state": {"method": "r²SCAN", "program": "dft", "energy_above_hull_meV_per_atom": 0, "magnetic_order": "none"}, "notes_on_the_results": {"notes": ["The density of states is averaged over much less than 0.1 eV, and a mean over that range differs from it.", "In μΩ cm, the resistivity is 1207 times the transport coupling, λ_tr, over the square of the plasma energy in eV, times 0.99 for how fully 300 K excites the phonons, and times 1.10 for the rest: the current favours the states that scatter least, and the bands change within kT of the Fermi level. The rise with temperature and the value at 77 K are by Ziman's formula, which at 77 K lay 10 to 80% above the full Boltzmann equation in our tests.", "The mean free path is so short that a real crystal's resistivity would begin to saturate, below the value given. The wire is a square one along c, the best of three directions at right angles, whose walls scatter every electron diffusely. Wires in other directions may differ: in our two tests on cubic metals, they gave up to 7% more in NiAl, and about twice as much in ReO₃."]}, "run_times": {"this_property": ["r²SCAN single point (20 atoms, 36 k-points): 37 s on 4 vCPUs (AMD EPYC).", "r²SCAN single point (20 atoms, 200 k-points): 32 s on 16 vCPUs (AMD EPYC).", "r²SCAN relaxation (20 atoms, 96 k-points, 2 steps): 25 s on 16 vCPUs (AMD EPYC).", "r²SCAN DFPT electron–phonon coupling with its ground state, Boltzmann resistivity and Eliashberg equations (20 atoms, 6×6×6 k-mesh, 2×2×2 q-mesh, 14×14×14 fine k- and q-mesh): 36 min on 60 vCPUs (AMD EPYC).", "Together these used 37 vCPU-hours."]}}